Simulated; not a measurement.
{"step": "SiFI* → SiF* + I*", "face": "tetragonal WSi₂(112)", "about": "Part of a network of reactions for the thermal atomic layer deposition of WSi2 on itself. The slab was cut from the crystal at rev-vdW-DF2's lattice (a = 3.226, c = 7.858 Å), and is 8.4 Å thick, with its lowest 57% of atoms held and Si outermost. In rev-vdW-DF2 it had the lowest surface energy of 19 endings of 9 low-index faces that aren't polar, each in its smallest cell, at chemical potentials midway between those of the film's equilibria with its two neighbouring solids. In rev-vdW-DF2's tests of this slab with Cl, CO and an adatom, a finer k-mesh than the energies' moved an energy of adsorption by up to 0.005 eV (0.3%), a wider cell (where the site was the same) by 0.04 eV (2.4%), and more held layers by 0.09 eV (5.5%), where the percentages are of those energies' mean size. Its outer atoms shift off their symmetric places, in patterns that lie within 0.02 eV a cell of one another. The film is taken to be this form of the crystal, though it may grow in another, or be amorphous.", "method": "Plane-wave PAW DFT in our DFT code. rev-vdW-DF2 made the structures and vibrations, from starts that learned potentials proposed, and r²SCAN+rVV10, optB88-vdW and RPBE are single points on those structures. optB88-vdW is close kin to rev-vdW-DF2, so their agreement shows little, and RPBE has no dispersion, so it binds large fragments too weakly. A star marks what is adsorbed. Each fragment is alone in its cell on a clean face, where a film that grows is crowded and rough. Energies are electronic, with no zero-point energy unless they say so. The slab is W24Si60, with its lowest 48 atoms held, in a cell of 1.24 nm² by 25 Å, with a dipole correction. Its k-mesh is 2×2 shifted for structures and 3×3 for energies, which are extrapolated from a Gaussian smearing of 0.2 eV. Each energy had a search for lower electronic states. rev-vdW-DF2's also tested for a magnet, and the other methods have spin only where it found one. Wavenumbers are with the slab held still, so by the reduced mass the stretch of a bond to one of its atoms is too low, by up to about half where that atom is much the lighter. Reactants and products are each at their lowest found, and apart, from runs that aren't among those timed here. Atoms count as bonded within 1.22 times the sum of their covalent radii plus 0.1 Å, and hollows of different stacking aren't told apart.", "search": "The learned potential PET-MAD began 18 scans and 40 guesses with the bonds half made, and refined the lowest, which it also tried at 24 other places. Another learned potential climbed from 32 copies of the lowest tops. DFT tried 3 of the lowest paths, and a lower one may exist. Moves between sites and conformers are taken to be faster than the step. One calculator jumped between all these structures, which is the likely cause of any warning on its trajectory's energy.", "known_errors": ["Against 15 barriers of small molecules on Ru, Rh, Ir and NiAl, derived from measurements (three are those of functionals that match molecular beams, one of them RPBE), the mean absolute error was 0.41 eV (46% of the mean size) in rev-vdW-DF2, 0.50 (55%) in r²SCAN+rVV10, 0.35 (39%) in optB88-vdW and 0.16 (18%) in RPBE. On average rev-vdW-DF2 put the 7 from the gas 0.56 eV (77%) too low, the 5 splittings on the surface 0.29 eV (31%) too low and the 3 recombinations 0.28 eV (22%) too high. In rev-vdW-DF2, 29 differences between them of over 0.2 eV (0.87 on average) were 58% off, and 86% had the right sign. So rev-vdW-DF2 missed our pass mark (0.2 eV and 25%, with differences under 50% off and 85% right in sign). RPBE met it. Trends between faces are barely tested. No measured case had a halogen, a precursor or a large ligand, or was on Mo or a silicide.", "A random 162 steps were searched again on PET-MAD alone, about three times as hard and from another seed. In rev-vdW-DF2 its top was over 0.1 eV lower (about 14% of a typical barrier) in 24, and that much higher in 11. Only 10 of the lower ones were converged saddles that lead to the products, and those were at most 0.5 eV lower.", "As a test of the program alone, VASP made r²SCAN+rVV10 single points on the same structures for 1099 steps of smaller fragments without spin. Its barriers differed from our DFT code's by a mean 0.004 eV (0.6% of their mean size), and by at most 0.03."], "outcome": "The top is a saddle that was converged on DFT's forces, with a negative curvature along its mode. DFT relaxations from its two sides gave the structures before and after it. Those could stop at 0.05 eV/Å, so either may be a shelf and no true minimum. The saddle's mode hardly changes the reacting Si–I distance, so it's mainly another motion, such as a turn, a slide or an approach to the slab.", "top_above_the_reactants_eV": {"rev-vdW-DF2": 0.06, "r²SCAN+rVV10": 0.09, "optB88-vdW": 0.08, "RPBE": 0.08, "range": "0.03 eV, of values near zero (0.03 eV without RPBE)"}, "reaction_energy_eV": {"rev-vdW-DF2": -0.2, "r²SCAN+rVV10": -0.26, "optB88-vdW": -0.12, "RPBE": -0.28, "range": "0.16 eV, 74% of their mean size (0.14 eV without RPBE)", "signs": "agree"}, "rates": {"about": "By transition-state theory, at kT/h over the highest in free energy of the top and the two sides, with no tunnelling, diffusion or count of equivalent paths. Where two fragments meet, a constant is per site, and is to be multiplied by both coverages. The adsorbate's atoms vibrate harmonically on a rigid slab, with imaginary modes and those under 50 cm⁻¹ raised to that, which understates the entropy of what is loosely bound.", "°C": [200, 300, 400], "forward": {"rev-vdW-DF2_zero_point_change_to_the_top_eV": -0.01, "rev-vdW-DF2_prefactor_over_the_top_at_300_°C_per_s": "1.8e+12", "log10_rate_constant_per_s": {"rev-vdW-DF2": [11.8, 11.8, 11.9], "r²SCAN+rVV10": [11.4, 11.6, 11.7], "optB88-vdW": [11.5, 11.6, 11.7], "RPBE": [11.4, 11.6, 11.7], "range": [0.4, 0.2, 0.2], "range_without_RPBE": [0.4, 0.2, 0.2]}}, "backward": {"rev-vdW-DF2_zero_point_change_to_the_top_eV": 0.0, "rev-vdW-DF2_prefactor_over_the_top_at_300_°C_per_s": "1.3e+12", "log10_rate_constant_per_s": {"rev-vdW-DF2": [9.4, 9.8, 10.2], "r²SCAN+rVV10": [8.4, 9.0, 9.5], "optB88-vdW": [10.0, 10.4, 10.6], "RPBE": [8.3, 8.9, 9.4], "range": [1.7, 1.5, 1.2], "range_without_RPBE": [1.6, 1.4, 1.1]}}}, "in_rev-vdW-DF2": {"apart": {"SiFI*": "Si to 1 Si and 1 W", "SiF*": "Si to 4 Si and 1 W", "I*": "I to 1 Si"}, "along_the_path": {"before": {"eV_against_the_top_on_the_structures_mesh": -0.04, "parting_Si2–I3_Å": 2.52, "bonded": "Si to 1 Si and 1 W"}, "top": {"eV_against_the_top_on_the_structures_mesh": 0.0, "parting_Si2–I3_Å": 2.61, "bonded": "Si to 2 Si and 1 W; I to 1 Si"}, "after": {"eV_against_the_top_on_the_structures_mesh": -0.33, "parting_Si2–I3_Å": 3.95, "bonded": "Si to 2 Si and 1 W; I to 1 Si"}}, "at_the_top": {"bonds_to_the_slab_Å": {"Si2–Si(s)": [2.35, 2.84], "Si2–W(s)": [2.51], "I3–Si(s)": [3.09]}, "own_bonds_Å": {"F1–Si2": 1.63, "Si2–I3": 2.61}, "bader_charge_e": -0.21, "bader_charges_e": {"F1": -0.87, "Si2": 1.04, "I3": -0.38}, "work_function_eV": {"clean": 4.63, "with_it": 4.8}, "d_band_centre_of_the_bonded_atoms_when_clean_eV": -0.31, "largest_move_of_a_slab_atom_Å": 0.44, "wavenumbers_cm-1": "16i 39 74 104 184 192 284 330 789", "structure_Å": "F1 0.00 0.00 2.26; Si2 0.99 -0.84 1.28; I3 0.99 -3.04 2.67; W(s) 0.74 -1.30 -1.17; Si(s) -0.07 1.06 -0.55; Si(s) 2.89 0.09 0.26; Si(s) -0.48 -3.18 -0.06"}}, "doubts": ["Some of these results are doubtful; see the notes after them."], "notes_on_the_results": {"doubts": ["SiF* moves distant atoms of the slab by up to 0.41 Å, so its energy may include a change of the face itself."]}, "run_times": ["a search for a fragment's poses with the learned potential PET-MAD (87 atoms): 387 s on 16 vCPUs (AMD EPYC).", "a search for a step's saddles with the learned potential PET-MAD (87 atoms): 478 s on 16 vCPUs (AMD EPYC).", "rev-vdW-DF2 search for a saddle and its ends in our DFT code, with the learned potential PET-MAD choosing the steps, 2 runs (87 atoms): 354 to 813 s each on 16 vCPUs (AMD EPYC, Intel Xeon).", "rev-vdW-DF2 relaxation of a slab in our DFT code (84 atoms): 26 s on 16 vCPUs (AMD EPYC).", "rev-vdW-DF2 single point on a slab in our DFT code, with a search for lower electronic states, 3 runs (84 to 87 atoms): 16 to 188 s each on 16 vCPUs (AMD EPYC).", "r²SCAN+rVV10 single point on a slab in our DFT code, with a search for lower electronic states, 2 runs (84 to 87 atoms): 82 to 96 s each on 16 vCPUs (AMD EPYC).", "optB88-vdW single point on a slab in our DFT code, with a search for lower electronic states, 2 runs (84 to 87 atoms): 29 to 136 s each on 16 vCPUs (AMD EPYC, Intel Xeon).", "RPBE single point on a slab in our DFT code, with a search for lower electronic states, 2 runs (84 to 87 atoms): 19 to 42 s each on 16 vCPUs (AMD EPYC).", "searches for saddles and their ends with a learned potential, and not DFT (87 atoms): 10 s on one shared H100.", "rev-vdW-DF2 force constants of an adsorbate by finite differences in our DFT code (87 atoms): 426 s on 16 vCPUs (Intel Xeon)."]}